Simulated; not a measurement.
{"formula": "HfTaMoO6", "space_group": "P-31c", "property": "Bader charges", "method": {"name": "r²SCAN+U (U = 2.7 eV on Mo), with Bader's analysis of the density", "program": "our DFT code", "known_error": "In our tests on over 100 crystals, our DFT code's and VASP's mean charges of an element differed by 0.01 e in the median, and by about 0.3 e at most, in perchlorates, where our DFT code's match a calculation with all the electrons."}, "notes": ["A Bader charge is not an oxidation state: in a salt it's usually smaller, and in an alloy it also counts how the atoms share the space.", "Our own script averages the atoms' charges, and gives any maximum of the density on a bond between two like atoms of a non-metal or metalloid to those atoms.", "The values leave out spin–orbit coupling.", "The remaining notes are on the crystal's structure and ground state.", "The gap in r²SCAN+U may be too narrow, but a U on Mo or W can also open a gap in a crystal that is really a metal.", "r²SCAN+U can choose the wrong magnetic order, or give one to a crystal that really has none."], "values": {"mean_charges_e": {"Hf": 2.69, "Ta": 2.99, "Mo": 2.08, "O": -1.29}, "mean_basin_volumes_Å3": {"Hf": 10.0, "Ta": 9.0, "Mo": 13.1, "O": 12.8}}, "structure": {"cell": {"a": 5.299, "c": 8.934}, "sites": [["Hf", "2c", "1/3", "2/3", 0.25], ["Ta", "2d", "2/3", "1/3", 0.25], ["Mo", "2b", 0, 0, 0], ["O", "12i", 0.0133, 0.3512, 0.6315]], "relaxed_in": "r²SCAN+U (U = 2.7 eV on Mo)", "starting_structure": "a calculated one from the Alexandria database"}, "ground_state": {"method": "r²SCAN+U", "program": "our DFT code", "energy_above_hull_meV_per_atom": 101, "magnetic_order": "antiferromagnetic"}, "run_times": {"this_property": ["Our DFT code, r²SCAN+U single point with Bader charges (18 atoms, 245 k-points, spin-polarised): 39 s on 16 vCPUs (AMD EPYC)."]}}